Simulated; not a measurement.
{"formula": "Y3NiGa3Ge2", "space_group": "P-62m", "property": "Bader charges", "method": {"name": "r²SCAN, with Bader's analysis of the density", "program": "our DFT code", "known_error": "In our tests on over 100 crystals, our DFT code's and VASP's mean charges of an element differed by 0.01 e in the median, and by about 0.3 e at most, in perchlorates, where our DFT code's match a calculation with all the electrons."}, "notes": ["A Bader charge is not an oxidation state: in a salt it's usually smaller, and in an alloy it also counts how the atoms share the space.", "Our own script averages the atoms' charges, and gives any maximum of the density on a bond between two like atoms of a non-metal or metalloid to those atoms.", "Electrons between the atoms, as in an electride, count as an atom's unless the density has a maximum there."], "values": {"mean_charges_e": {"Y": 1.59, "Ni": -0.84, "Ga": -0.3, "Ge": -1.52}, "mean_basin_volumes_Å3": {"Y": 15.7, "Ni": 16.7, "Ga": 19.0, "Ge": 26.0}}, "structure": {"cell": {"a": 6.952, "c": 4.132}, "sites": [["Y", "3f", 0.3993, 0, 0], ["Ni", "1a", 0, 0, 0], ["Ga", "3g", 0.7728, 0, 0.5], ["Ge", "2d", "1/3", "2/3", 0.5]], "relaxed_in": "r²SCAN", "starting_structure": "a calculated one from the Alexandria database"}, "ground_state": {"method": "r²SCAN", "program": "our DFT code", "energy_above_hull_meV_per_atom": 26, "magnetic_order": "none"}, "run_times": {"this_property": ["Our DFT code, r²SCAN single point with Bader charges (9 atoms, 588 k-points): 47 s on 4 vCPUs (Intel Xeon)."]}}